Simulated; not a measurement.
{"formula": "CaIn2F8", "space_group": "C2/m", "property": "refractive index and optical absorption", "method": {"name": "r²SCAN by independent particles, moved to HSE06's gap, without excitons, local fields, phonons or spin–orbit coupling", "program": "dft", "known_error": "In our tests on 54 crystals with direct gaps over 1.2 eV, it missed the refractive index measured below the gap by 3% on average, while Abbe numbers were about a quarter too high, and absorption near the edge was often only half the measured."}, "notes": ["The onsets rest on HSE06's gap, which is too narrow in such halides, and leave out excitons, which lower a real edge and so take back part of that error. In our tests on five, that gap lay from 1.5 eV under the measured edge of absorption to 0.3 above it.", "The remaining notes are on the crystal's structure and ground state.", "The gap of a halide in r²SCAN is typically 25 to 35% too narrow, by our tests."], "values": {"refractive_index_at_long_wavelengths": 1.48, "electronic_permittivity": 2.2, "refractive_index_at_589_nm": 1.49, "refractive_index_at_589_nm_by_polarisation": {"at 25° from c": 1.47, "at 14° from a": 1.5, "along b": 1.51}, "birefringence_at_long_wavelengths": 0.034, "birefringence_at_589_nm": 0.035, "abbe_number": 73, "onset_of_direct_absorption_at_1_per_μm_eV": 6.3, "onset_above_band_gap_eV": 0.25, "onset_of_direct_absorption_at_10_per_μm_eV": 7.2, "direct_absorption_at_589_nm_per_μm": 0, "efficiency_of_an_ideal_solar_cell_0.5_μm_thick_by_direct_absorption_percent": 0.0}, "structure": {"cell": {"a": 9.916, "b": 7.458, "c": 4.3, "beta": 100.94}, "sites": [["Ca", "2a", 0, 0, 0], ["In", "4i", 0.3533, 0, 0.692], ["F", "4i", 0.1506, 0, 0.6878], ["F", "4i", 0.4147, 0, 0.2319], ["F", "8j", 0.1298, 0.2347, 0.2342]], "relaxed_in": "r²SCAN", "starting_structure": "a calculated one from the Alexandria database"}, "ground_state": {"method": "r²SCAN", "program": "dft", "energy_above_hull_meV_per_atom": 100, "magnetic_order": "none"}, "notes_on_the_results": {"notes": ["Every transition is moved up by 1.44 eV, which makes the least direct gap 6.25 eV, as in HSE06. The band gap in HSE06 is 6.04 eV, and without phonons nothing is absorbed between the two.", "The transition across r²SCAN's least direct gap, at Γ, is allowed: its Kane energy 2|p|²/m is 1.10 eV, as a mean over polarisations.", "Some polarisation reaches 1 per μm at 6.26 eV, and at 6.62 eV all of them do, a spread of 0.36 eV. The first polarisation lies at 25° from c and the last at 14° from a, 89° apart.", "Up to 13 eV, the mean ε₂, smoothed by 0.1 eV, has a peak of 1.4 at 9.3 eV.", "The remaining notes are on the crystal's structure and ground state.", "Another structure of this formula, one from Alexandria in space group C2/m too but with its atoms arranged differently, lies 67 meV per atom below the crystal."]}, "run_times": {"this_property": ["HSE06 single point with band energies (11 atoms, 36 k-points, bands at 5 k-points): 10 s on 16 vCPUs (AMD EPYC).", "r²SCAN single point with independent-particle optics (11 atoms, 120 k-points, 60-point k-mesh for the optics, 85 bands, k·p interpolation between the k-points): 53 s on 4 vCPUs (Intel Xeon).", "r²SCAN single point with independent-particle optics (11 atoms, 120 k-points, 1 k-point for the optics, 27 empty bands): 27 s on 4 vCPUs (Intel Xeon).", "Together these used 8.0 vCPU-minutes."]}}